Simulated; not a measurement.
{"formula": "LiSH", "space_group": "Pmc2_1", "property": "electric field gradients and quadrupole couplings", "method": {"name": "r²SCAN", "program": "dft", "known_error": "In our tests on 74 crystals, 83 quadrupole couplings of various elements lay typically 10% from the measured ones, and within 25% four times in five, though small ones can be far off."}, "notes": ["The gradients are for atoms at rest. Vzz is the tensor's principal value of largest size. A coupling is the size of eQVzz/h, for the isotope's tabulated quadrupole moment Q (Stone, IAEA, INDC(NDS)-0833, 2021). A site's number counts its element's sites in the structure's order.", "Our tests had no ²H.", "The remaining notes are on the crystal's structure and ground state.", "The gap in r²SCAN is typically 20 to 30% too narrow, by our tests."], "caution": "Some of these results are doubtful; see the notes after them.", "values": {"sites": {"Li": {"Vzz_1e21_V_per_m2": -0.018, "asymmetry": 0.99, "isotope": "7Li", "quadrupole_coupling_size_MHz": 0.017, "highest_NQR_line_MHz": 0.01}, "H1": {"Vzz_1e21_V_per_m2": 2.27, "asymmetry": 0.02, "isotope": "2H", "quadrupole_coupling_size_MHz": 0.157, "highest_NQR_line_MHz": 0.118}, "H2": {"Vzz_1e21_V_per_m2": 2.27, "asymmetry": 0.02, "isotope": "2H", "quadrupole_coupling_size_MHz": 0.157, "highest_NQR_line_MHz": 0.118}, "S1": {"Vzz_1e21_V_per_m2": 17.7, "asymmetry": 0.11, "isotope": "33S", "quadrupole_coupling_size_MHz": 29.6, "highest_NQR_line_MHz": 14.8}, "S2": {"Vzz_1e21_V_per_m2": 17.7, "asymmetry": 0.11, "isotope": "33S", "quadrupole_coupling_size_MHz": 29.6, "highest_NQR_line_MHz": 14.8}}}, "structure": {"cell": {"a": 6.113, "b": 3.928, "c": 7.853}, "sites": [["Li", "4c", 0.25, -0.0004, 0], ["H", "2a", 0, 0.375, 0.2496], ["H", "2b", 0.5, 0.4974, 0.3146], ["S", "2a", 0, 0.0328, 0.2491], ["S", "2b", 0.5, 0.5008, 0.4858]], "relaxed_in": "r²SCAN", "starting_structure": "a calculated one from the Alexandria database"}, "ground_state": {"method": "r²SCAN", "program": "dft", "energy_above_hull_meV_per_atom": 0, "magnetic_order": "none"}, "notes_on_the_results": {"notes": ["Where the asymmetry is near 1, Vzz's sign and axis say little."]}, "run_times": {"this_property": ["r²SCAN single point with electric field gradients (12 atoms, 200 k-points): 10 s on 4 vCPUs (Intel Xeon)."]}}